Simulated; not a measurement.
{"formula": "LiCa2Mn2Si5O14(OH)", "space_group": "P-1", "property": "altermagnetism and spin splitting", "method": {"name": "r²SCAN+U (U = 1.7 eV on Mn)", "program": "dft", "known_error": "Its classing of a given order agreed with a second analysis for all 137 antiferromagnets in our tests, so it is as sure as the calculated order and structure."}, "notes": ["These values belong to the calculated collinear order, which may well not be the real one, and another order would have others.", "The remaining notes are on the crystal's structure and ground state.", "In our tests on oxides of divalent Mn or Ni, the gap in r²SCAN with a U was mostly too narrow, by up to 1.8 eV.", "r²SCAN+U can choose the wrong magnetic order, or give one to a crystal that really has none."], "caution": "The crystal's structure or ground state is in some doubt; see the notes after the results.", "values": {"is_altermagnet": false, "largest_spin_moment_within_a_sphere_μB": 4.24}, "structure": {"cell": {"a": 6.843, "b": 7.691, "c": 11.761, "alpha": 106.14, "beta": 92, "gamma": 94.71}, "sites": [["Li", "2i", 0.1798, 0.3606, 0.3926], ["Ca", "2i", 0.2178, 0.7646, 0.9767], ["Ca", "2i", 0.3605, 0.1892, 0.5597], ["Mn", "2i", 0.3179, 0.957, 0.2638], ["Mn", "2i", 0.4411, 0.4073, 0.8524], ["H", "2i", 0.0139, 0.0803, 0.379], ["Si", "2i", 0.0754, 0.5347, 0.1791], ["Si", "2i", 0.149, 0.7188, 0.4479], ["Si", "2i", 0.2064, 0.0009, 0.7812], ["Si", "2i", 0.2829, 0.1923, 0.0494], ["Si", "2i", 0.3924, 0.6566, 0.6531], ["O", "2i", 0.0019, -0.0016, 0.2909], ["O", "2i", 0.0479, 0.215, 0.4906], ["O", "2i", 0.0905, 0.557, 0.3234], ["O", "2i", 0.1166, 0.3175, 0.12], ["O", "2i", 0.1406, 0.4573, 0.8734], ["O", "2i", 0.1638, 0.0685, 0.9217], ["O", "2i", 0.245, 0.6734, 0.1516], ["O", "2i", 0.2528, 0.5992, 0.5272], ["O", "2i", 0.2644, 0.7902, 0.7556], ["O", "2i", 0.3064, 0.8782, 0.4341], ["O", "2i", 0.3357, 0.0392, 0.1097], ["O", "2i", 0.3782, 0.1234, 0.7429], ["O", "2i", 0.411, 0.2305, 0.371], ["O", "2i", 0.4321, 0.477, 0.6886], ["O", "2i", 0.4639, 0.3227, 0.0259]], "relaxed_in": "r²SCAN+U (U = 1.7 eV on Mn)", "starting_structure": "a measured one from the Crystallography Open Database"}, "ground_state": {"method": "r²SCAN+U", "program": "dft", "energy_above_hull_meV_per_atom": 0, "magnetic_order": "antiferromagnetic", "kind_of_order_is_decided_in_this_method": false}, "notes_on_the_results": {"notes": ["In the calculated order, spins are parallel out to 3.41 Å, and opposed in all of the Mn1–Mn2 pairs at 5.57 Å and in none at 5.61 Å. An element's sites are numbered as they come in the structure. The real crystal's pattern can be another.", "It isn't an altermagnet, since a translation takes one spin's atoms to the other's, which makes the two spins' bands the same at every k-point. None of the orders that were searched is one.", "The remaining notes are on the crystal's structure and ground state.", "The magnetic order is undecided, since the lowest states are too close to rank with confidence."]}}